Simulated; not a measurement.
{"formula": "DyMn6Sn6", "space_group": "P6/mmm", "property": "magnetic ground state among collinear orders", "method": {"name": "r²SCAN", "program": "our DFT code", "known_error": "On metals of V to Ni other than oxides and halides in our tests, it told rightly whether a magnet has a net moment or is an antiferromagnet in 82 of 96, made strong magnets' net moments 14% too large on average, and gave moments to 13 of 22 that have no magnetic order. Its competing phases and elements may have used one too. Put on one zero, their energies agreed within 0.13 meV per atom in nine of ten, but about one magnetic run in fifty ended in another state."}, "notes": ["The moments are spins alone, and a site's is that within a sphere whose radius is about 0.4 of its atom's shortest bond.", "A label such as Sn2 counts that element's sites, in the structure's order.", "The values with spin–orbit coupling rest on a further run, with no atom moved and the spins started along c. All the others leave it out. That run, and the one without it on the same k-points, are VASP's in r²SCAN, since our DFT code can't add it with our PAW files that hold 4f electrons in the core. VASP's hold them there too.", "Dy is calculated as trivalent, with its 4f electrons held in the core, so their moment and levels are left out. Its PAW file is pslibrary's, regenerated with an added f projector that was set by agreement with VASP.", "The ground state's values with spin–orbit coupling are our DFT code's without it, plus the changes that VASP finds in r²SCAN, since our DFT code can't add it with our PAW files that hold 4f electrons in the core.", "r²SCAN can give a metal moments that are too large, or that the real one lacks, and can choose the wrong order.", "r²SCAN's large moments on Mn made several metals' volumes over 5% too large in our tests."], "caution": "Some of these results are doubtful; see the notes after them.", "values": {"magnetic_order_without_4f_moments": "antiferromagnetic", "kind_of_order_is_decided_in_this_method": false, "net_moment_without_4f_moments_μB_per_formula_unit": 0.0, "site_moments_without_4f_moments_μB": {"Mn": [3.65, -3.65, 3.57, -3.57], "Sn2": [0.08, -0.08]}, "with_spin_orbit": {"sizes_of_spin_moments_without_4f_moments_μB": {"Mn": 3.61}}, "without_it_on_the_same_k_points": {"sizes_of_spin_moments_without_4f_moments_μB": {"Mn": 3.6}}, "list_of_orders": [{"order": "parallel spins", "energy_meV_per_magnetic_atom": 0}, {"order": "spins opposed in none of the Mn–Mn pairs at 2.84 Å, all at 4.51 Å and none at 4.63 Å", "energy_meV_per_magnetic_atom": 2.0}, {"order": "the ground state's order (spins opposed in 1/3 of the Mn–Mn pairs at 2.84 Å, 2/3 at 4.51 Å and 1/3 at 4.63 Å)", "energy_meV_per_magnetic_atom": 7.1}, {"order": "spins opposed in none of the Mn–Mn pairs at 2.84 Å, all at 4.51 Å and all at 4.63 Å", "energy_meV_per_magnetic_atom": 21}]}, "structure": {"cell": {"a": 5.649, "c": 9.076}, "sites": [["Dy", "1a", 0, 0, 0], ["Mn", "6i", 0.5, 0, 0.247], ["Sn", "2c", "1/3", "2/3", 0], ["Sn", "2d", "1/3", "2/3", 0.5], ["Sn", "2e", 0, 0, 0.3385]], "relaxed_in": "r²SCAN", "starting_structure": "a calculated one from the Materials Project"}, "measured": ["The measured magnetic order is ferrimagnetic, with the Dy moments opposed to the Mn moments, at 20 K, by circular-dichroic photoemission, on a single crystal (Plucinski et al., Nature Communications, 2026). The calculation holds the 4f electrons of Dy in the core, and so leaves out their moments.", "A real order can be non-collinear, or repeat over a longer distance than any of the few arrangements that are calculated."], "ground_state": {"method": "r²SCAN", "program": "our DFT code", "energy_above_hull_meV_per_atom": 4}, "notes_on_the_results": {"notes": ["By their coarse meshes of k-points, the list's energies can be several meV off.", "The magnetic order is undecided, since the lowest states are too close to rank with confidence. One of them has a net moment of 20.8 μB per formula unit, and the values are for another. Spins are opposed in 1/3 of the Mn–Mn pairs at 2.82 Å. The spins form (101) layers 2.2 Å apart, two up and two down.", "This is the lowest state found from 14 collinear starts. The list's distances and energies, per Mn, are from rougher runs with fewer k-points, on the structure relaxed from parallel spins. With the two compared states relaxed and with the full k-points, this state lies 1.2 meV per Mn below parallel spins. The list leaves out further states, from +24 up.", "In its magnetic order, a distortion strains the crystal by up to 0.5% and shifts atoms by up to 0.03 Å, which is averaged out in the structure that is given."]}}